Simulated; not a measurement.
{"formula": "CsRbCuF4", "space_group": "Cmcm", "property": "orbital make-up of the electronic states", "method": {"name": "r²SCAN+U (U = 3 eV on Cu), with Löwdin's projections of the states", "program": "our DFT code", "known_error": "In our tests on eleven compounds of Cr to Ni, VASP's U, which acts on other orbitals than our DFT code's, gave the d states 1 to 9 points more of the valence edge, in one made the lowest empty state another band's, and moved the d states' centre up by up to 0.4 eV and the anion's p down by up to 0.6 in the five where those were compared, while another choice of orbitals often changes a share by 10 to 60% of itself."}, "notes": ["Our DFT code projects the states on free atoms' orbitals, made orthogonal by Löwdin's method, and our own script averages over energy, so counts and shares are approximate.", "A shell's centre is the mean energy of the middle 80% of its filled states, over all its element's atoms, and its marks are the means around their 10% and 90% points. Its count includes its share of the bonds, so a formally empty shell has one too.", "What a shell has below the lowest energy that is counted, as in the 2s bands of N, O and F, is left out, so its count can be short.", "Energies are from the valence-band top, and states are counted down to −12 eV, or −17 for Cs 5p and Rb 4p. A shell may have gaps between its marks, so its centre is a mean and needn't be a level. Weight in a distant band can pull a mark far out, and the centre too.", "The U lowers the filled states of the shell that it acts on and raises the empty ones, so these figures depend on its size.", "The shares of the highest filled and the lowest empty state are means over any states that are degenerate with them. Those within 0.3 eV can differ, since a flatter band nearby can outweigh that state.", "The rest of the states lies in shells that aren't named, such as most elements' outer s, or in no orbital, as between the atoms. Most metals' empty p shells aren't projected on, so their neighbours' counts and shares take in part of that weight.", "The empty d shell of Cs isn't projected on, so the other atoms' shares take in part of that weight.", "These states are calculated without spin–orbit coupling, which would split Cs 5p and Rb 4p.", "The remaining notes are on the crystal's structure and ground state.", "In our tests on five chlorides and bromides, the gap in r²SCAN with a U was up to 1.5 eV too narrow. We have tested no fluoride, whose gap may be several eV too narrow.", "r²SCAN+U can choose the wrong magnetic order, or give one to a crystal that really has none."], "caution": "The crystal's structure or ground state is in some doubt; see the notes after the results.", "structure": {"cell": {"a": 6.039, "b": 13.789, "c": 6.043}, "sites": [["Cs", "4c", 0, 0.1001, 0.25], ["Rb", "4c", 0, 0.386, 0.25], ["Cu", "4c", 0, 0.7476, 0.25], ["F", "4c", 0, 0.6094, 0.25], ["F", "4c", 0, 0.8846, 0.25], ["F", "8d", 0.25, 0.25, 0]], "relaxed_in": "r²SCAN+U (U = 3 eV on Cu)", "starting_structure": "a calculated one from the Alexandria database"}, "values": {"filled_shells": {"Cs 5p": {"electrons_per_atom": 5.9, "centre_eV": -6.41, "lower_mark_eV": -6.8, "upper_mark_eV": -4.6}, "Rb 4p": {"electrons_per_atom": 6.0, "centre_eV": -9.1, "lower_mark_eV": -9.2, "upper_mark_eV": -8.9}, "Cu 3d": {"electrons_per_atom": 9.1, "centre_eV": -3.36, "lower_mark_eV": -5.3, "upper_mark_eV": -1.4}, "F 2p": {"electrons_per_atom": 5.8, "centre_eV": -2.86, "lower_mark_eV": -4.9, "upper_mark_eV": -1.8}}, "shares_within_0.3_eV_of_the_valence_band_top_percent": {"F 2p": 50, "Cu 3d": 48, "the rest": 1}, "shares_within_0.3_eV_of_the_conduction_band_bottom_percent": {"Cu 3d": 78, "F 2p": 18, "the rest": 4}, "shares_of_the_highest_filled_state_percent": {"F 2p": 52, "Cu 3d": 47, "the rest": 1}, "shares_of_the_lowest_empty_state_percent": {"Cu 3d": 78, "F 2p": 16, "the rest": 6}}, "ground_state": {"method": "r²SCAN+U", "program": "our DFT code", "energy_above_hull_meV_per_atom": 24, "magnetic_order": "antiferromagnetic"}, "notes_on_the_results": {"notes": ["The highest energy at which Cs 5p holds most of the states is −5.95 eV, and the next band begins 0.55 eV above that. The highest energy at which Rb 4p holds most of the states is −8.95 eV, and the next band begins 1.95 eV above that.", "The remaining notes are on the crystal's structure and ground state.", "The electrons with a U may settle in several states, and this is the lowest that a search found in this cell."]}, "run_times": {"this_property": ["Our DFT code, r²SCAN+U single point with density of states (14 atoms, 100 k-points, 900-point k-mesh for the density of states, spin-polarised): 2.1 min on 16 vCPUs (Intel Xeon)."]}}